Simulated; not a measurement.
{"formula": "SrMg16Al12", "space_group": "R3m", "property": "plasma frequency and Fermi velocity", "method": {"name": "r²SCAN", "program": "The DFT code and BoltzTraP2 26.3.1", "known_error": "In our tests on 28 metals, its plasma frequencies missed the measured ones by 13% in the median and were mostly too high, most of all in the magnets Fe and FeSn, at 1.7 and 2.6 times the measured."}, "notes": ["BoltzTraP2 interpolated the bands from 2255 irreducible k-points. The sums over the Fermi surface are at 300 K, without spin–orbit coupling. The plasma frequency is Drude's, unscreened. All electrons are taken to have one mean free path λ, which isn't calculated. Correlations that make electrons heavier are left out."], "caution": "The crystal's structure or ground state is in some doubt; see the notes after the results.", "values": {"plasma_frequency_eV": 3.83, "rms_fermi_velocity_1e5_m_per_s": 6.21, "resistivity_times_mean_free_path_1e-16_ohm_m2": 22.9, "lowest_plasma_frequency_eV": 3.76, "highest_plasma_frequency_eV": 3.96, "resistivity_times_mean_free_path_along_best_axis_1e-16_ohm_m2": 22.1, "resistivity_times_mean_free_path_along_worst_axis_1e-16_ohm_m2": 23.4}, "structure": {"cell": {"a": 15.05, "c": 9.024}, "sites": [["Sr", "3a", 0, 0, 0.0012], ["Mg", "3a", 0, 0, 0.379], ["Mg", "9b", 0.1337, 0.8663, 0.9244], ["Mg", "9b", 0.2189, 0.7811, 0.156], ["Mg", "9b", 0.2225, 0.7775, 0.5346], ["Mg", "18c", 0.0073, 0.3071, 0.6786], ["Al", "9b", 0.0619, 0.9381, 0.6784], ["Al", "9b", 0.1207, 0.8793, 0.4387], ["Al", "18c", 0.1499, 0.4807, 0.8589]], "relaxed_in": "r²SCAN", "starting_structure": "a calculated one from the Alexandria database"}, "ground_state": {"method": "r²SCAN", "program": "dft", "energy_above_hull_meV_per_atom": 24, "magnetic_order": "none"}, "notes_on_the_results": {"notes": ["The plasma frequency is 3.76 eV in the ab plane and 3.96 along c, with a root mean square of 3.83. On their own k-mesh, these sums have 0.30 states per eV and atom at the Fermi level.", "The resistivity times λ is 23.4 × 10⁻¹⁶ Ω m² in the ab plane and 22.1 along c, with a harmonic mean of 22.9.", "The remaining notes are on the crystal's structure and ground state.", "Another structure of this formula, one from the Materials Project in space group I-43m, lies 5 meV per atom below the crystal."]}, "run_times": {"this_property": ["r²SCAN single point with band energies, 12 runs (29 atoms, 5×5×5 k-mesh): from 22 s (bands at 19 k-points) to 3.5 min (bands at 1,128 k-points) on 16 vCPUs (AMD EPYC), summing to 20 min.", "BoltzTraP2, band interpolation and Boltzmann transport, 6 runs (29 atoms): from 4 s (9 bands, 19 irreducible k-points) to 34 s (10 bands, 2,255 irreducible k-points) on 4 vCPUs (Intel Xeon), summing to 66 s.", "Together these used 5.5 vCPU-hours."]}}